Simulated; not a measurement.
{"formula": "CoP3", "space_group": "Im-3", "property": "point defect", "of": {"defect": "P vacancy"}, "method": {"name": "HSE06 supercell at one k-point, with the atoms held where r²SCAN left them after a search in PBEsol, and corrected for its size", "program": "VASP 6.6.1, with our DFT code for the band gap and the permittivities, and pydefect 0.10.1 for the correction", "known_error": "This sort of defect wasn't checked systematically, but donors' levels deeper than 0.1 eV were 0.3 eV from measured ones on average, and anion vacancies' 0.5 eV; those tests had no host whose gap r²SCAN closes."}, "notes": ["Charges from +3 to −3 were calculated, in a supercell of 64 atoms whose images lie 10.9 Å apart. There, at one mean-value k-point, away from Γ, VASP relaxed 22 defect structures with PBEsol, and then, with r²SCAN, the best at each charge that the defect held. A relaxation stops, often at its first step in the second functional, once it is predicted to gain under 4 meV more in the first or 8 meV in the second, and that gain is counted. One that runs out of steps may have up to 50 meV left. The size correction (after Kumagai and Oba) uses a static permittivity of 16.8, from our DFT code's perturbation theory with r²SCAN. That functional gives this crystal next to no gap, so the permittivity is a rough one, from a coarse k-mesh that avoids the points of high symmetry, and with the response to a field in HSE06.", "Each charge's spin was chosen at a k-point that splits degenerate levels, and in PBEsol unless another came close there, so a higher one may be the true one.", "HSE06 may make the gap of a non-magnetic compound of Co far too wide, as it does pyrite's by over 1 eV, so levels may lie nearer one edge or both than is given."], "caution": "Some of these results are doubtful; see the notes after them.", "values": {"host_band_gap_eV": 0.19, "stable_charges": null, "transition_levels": [{"charges": "0/-1", "above_valence_band_eV": null, "below_conduction_band_eV": null}, {"charges": "-1/-2", "above_valence_band_eV": null, "below_conduction_band_eV": null}]}, "structure": {"cell": {"a": 7.69}, "sites": [["Co", "8c", 0.25, 0.25, 0.25], ["P", "24g", 0, 0.1455, 0.3478]], "relaxed_in": "r²SCAN", "starting_structure": "a measured one from the Crystallography Open Database"}, "ground_state": {"method": "r²SCAN", "program": "our DFT code", "energy_above_hull_meV_per_atom": 0, "magnetic_order": "none"}, "notes_on_the_results": {"notes": ["VASP then ran HSE06 on five of the defect's structures and on the perfect cell, with the atoms held. Those are the states that were stable in r²SCAN or might become so, and the hybrid hasn't tested any other charge. The valence-band top is the perfect cell's highest level, moved by r²SCAN's step from its k-point to the true top, and the gap of 0.2 eV is HSE06's by our DFT code.", "As the Fermi level rises through the gap, the defect's charge seems to go from 0 to −1, then −2. (0/−1) isn't settled: at a charge of 0, a further hole may well be held like the one before it, but this method can't show by how much. (−1/−2) isn't settled: at a charge of −1, a further hole may well be held like the one before it, but this method can't show by how much. It isn't known whether the defect can turn positive.", "Counting from the valence-band top, the study from r²SCAN's energies, in the same gap, has (0/−1) not settled; (−1/−2) not settled. Not all of that study's levels are settled.", "At a charge of −2, with three unpaired electrons and 60% of the atoms' spin on two Co, its 2 nearest Co (at first 2.22 Å away) move about 0.1 Å outwards, and its 2 nearest P (at first 2.24 to 2.34 Å away) move by up to 0.3 Å outwards and 0.2 Å inwards.", "These further numbers aren't settled. By HSE06's own states, at 0, −1, −2 and −3, (0/−1) lies 0.31 eV inside the valence band, and (−1/−2) lies 0.19 eV inside the valence band.", "In r²SCAN another spin lay about as low at a charge of −2. The hybrid wasn't run with that spin, so such a charge may be more stable than it seems here.", "In r²SCAN the crystal's bands meet or nearly do, so its step to the valence-band top is rough.", "The remaining notes are on the crystal's structure and ground state.", "The ground state's bands, in r²SCAN, touch or overlap only slightly, and that functional can close a real gap."]}, "run_times": {"this_property": ["Our DFT code, r²SCAN single point (16 atoms, 4×4×4 k-mesh): 7 s on 4 vCPUs (AMD EPYC).", "Our DFT code, HSE06 single point with band energies, 2 runs (16 atoms, 4×4×4 k-mesh): 35 s (bands at 1 k-point) and 47 s (bands at 2 k-points) on 16 vCPUs (AMD EPYC).", "Our DFT code, r²SCAN single point with band energies (16 atoms, 5×5×5 k-mesh, bands at 4 k-points): 6 s on 4 vCPUs (AMD EPYC).", "Our DFT code, r²SCAN DFPT permittivity and Born charges with their ground state (16 atoms, 32 k-points): 5.9 min on 4 vCPUs (AMD EPYC).", "Our DFT code, HSE06 DFPT permittivity and Born charges with their ground state (16 atoms, 32 k-points): 19 min on 16 vCPUs (AMD EPYC).", "Our DFT code, r²SCAN DFPT Γ-point phonons with their ground state (16 atoms, 32 k-points): 17 min on 16 vCPUs (AMD EPYC).", "pydefect, finite-size charge corrections, 30 runs: 2 to 3 s each on 4 vCPUs, summing to 79 s.", "Its runs, timed or not, include those on the perfect crystal, and the semilocal search for the defect's structures."]}}